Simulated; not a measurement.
{"formula": "VFeB", "space_group": "P-62m", "property": "surface energy and work function", "of": {"face": "(0 0 0 1)", "terminations": ["Fe3B2, with V3B at 1.49 Å beneath it as cut", "V3B, with Fe3B2 at 1.49 Å beneath it as cut"]}, "method": {"name": "r²SCAN on a slab", "program": "dft", "known_error": "In our r²SCAN tests on four faces of Fe and Ni, work functions were 0.25 to 1.0 eV too low, and Fe's mean surface energy matched measurement; other magnets' are untested."}, "notes": ["The slab was started in the crystal's magnetic order, and no other was tried at the face.", "The surface stress is rough: in our test on one face of a metal, it went from 0.8 to 1.9 N/m with the mesh and the thickness.", "The moments are sizes, for each element's outermost atoms, however deep those lie. Each is within a sphere whose radius is about 0.4 of its atom's shortest bond, so a change in that bond at the face changes the value by that alone.", "The cut breaks 31.4 V–Fe (2.45 to 2.55 Å), 20.9 V–B (2.29 Å), 10.5 Fe–B (2.07 Å) and 10.5 V–V (2.97 Å) bonds per nm², for the two new faces together.", "The slab's two sides differ, so its energy and stress are their means, and any pair of numbers is in the order of the terminations.", "The slab is bare and stoichiometric. A learned potential (PET-OMat) chose its cut and starting positions, from which r²SCAN relaxed it, with its middle held. A reconstruction may have been missed, and no other thickness was tried.", "The remaining notes are on the crystal's structure and ground state.", "r²SCAN puts the magnetic metals Cr, Fe and Co too low in energy beside many of their compounds, so one that has been made can seem unstable, most of all where that element is among its competing phases.", "A non-collinear magnetic order, of which none was calculated, may be lower.", "r²SCAN can give a metal moments that are too large, or that the real one lacks, and can choose the wrong order."], "structure": {"cell": {"a": 5.758, "c": 2.974}, "sites": [["V", "3f", 0.4106, 0, 0], ["Fe", "3g", 0.7497, 0, 0.5], ["B", "1a", 0, 0, 0], ["B", "2d", "1/3", "2/3", 0.5]], "relaxed_in": "r²SCAN", "starting_structure": "a guess, made by putting other elements into another crystal's structure, and relaxing or resizing it with learned potentials", "slab": {"atoms": 72, "thickness_A": 11.9, "surface_cell": {"a": 5.76, "b": 9.97, "gamma": 90.0}}}, "values": {"mean_surface_energy_J_per_m2": 3.42, "work_function_eV": [4.1, 4.08], "mean_tensile_surface_stress_averaged_over_directions_N_per_m": 1.7, "outer_atoms_move_out_from_slab_middle_A": [{"Fe": 0.04, "B": -0.18}, {"V": -0.06, "B": -0.04}], "moment_within_spheres_of_topmost_atoms_μB": [{"Fe": 2.5}, {"Fe": 1.26}], "their_moment_within_spheres_in_the_crystal_μB": [{"Fe": 1.45}, {"Fe": 1.45}]}, "ground_state": {"method": "r²SCAN", "program": "dft", "energy_above_hull_meV_per_atom": 111, "magnetic_order": "antiferromagnetic"}, "run_times": {"this_property": ["The learned potential PET-OMat, first guess at the structure, which DFT may not use (18 atoms): 12 s on 4 vCPUs (Intel Xeon).", "The learned potential PET-OMat, screening and relaxations of candidate slabs, 4 runs: from 32 s (at most 96 atoms, 1 face) to 3.1 min (at most 96 atoms, 7 faces) on 16 vCPUs, summing to 8.4 min.", "r²SCAN relaxation in a fixed cell, 3 runs (spin-polarised, cell with vacuum, 6 steps): from 3.6 min (36 atoms, 91 k-points) to 6.8 min (90 atoms, 20 k-points) on 16 vCPUs (Intel Xeon), summing to 15 min.", "r²SCAN single point, 6 runs (spin-polarised): from 88 s (18 atoms, 1,330 k-points) to 11 min (72 atoms, 60 k-points, cell with vacuum) on 16 vCPUs, summing to 21 min.", "Together these used 12 vCPU-hours.", "These runs were for 3 cuts of its faces together."]}}